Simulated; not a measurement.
{"formula": "La4PSeS2", "space_group": "P2/m", "property": "optical response and colour of a metal", "method": {"name": "r²SCAN+rVV10", "program": "dft", "known_error": "In our tests on 21 metals, its reflectance near 633 nm missed the measured one by 4 percentage points in the median, but by 19 to 28 in copper, TiN and AuAl₂, and in an earlier test by 38 in VN."}, "notes": ["The spectrum is that of independent particles, without local fields or spin–orbit coupling. The free electrons' damping isn't calculated, but taken as 0.1 eV. The transitions between bands are smeared by 0.1 eV, and their lifetimes, which would smooth peaks and dips, are left out.", "A reflectance is a flat surface's at normal incidence, and the colour is that of its mirror reflection in daylight. They and ε are means over polarisations. The film is free-standing and has that mean ε, and the sunlight is AM1.5G. The sphere is far smaller than the wavelength, and a value for a range is a mean over photon energy. The dip is the lowest clear local minimum from 390 to 750 nm, and its place is only rough.", "r²SCAN+rVV10 misplaces the f levels of La, so the transitions from or to them are unreliable.", "The lowest plasmon is taken as the first energy at which ε₁ rises through zero with an ε₂ under 2, or under 5 if that zero is sharp. The strongest peak of energy loss can lie far higher."], "structure": {"cell": {"a": 7.286, "b": 4.211, "c": 7.334, "beta": 109.36}, "sites": [["La", "2m", 0.2573, 0, 0.7622], ["La", "2n", 0.2503, 0.5, 0.2413], ["P", "1a", 0, 0, 0], ["Se", "1f", 0, 0.5, 0.5], ["S", "1e", 0.5, 0.5, 0], ["S", "1g", 0.5, 0, 0.5]], "relaxed_in": "r²SCAN+rVV10", "starting_structure": "a calculated one from the Alexandria database"}, "values": {"unscreened_plasma_energy_of_free_electrons_eV": 4.15, "least_unscreened_plasma_energy_over_polarisations_eV": 3.68, "polarisation_of_plasmon_and_onset": "in the direction in which the crystal conducts best", "lowest_plasmon_eV": 1.91, "interband_onset_eV": null, "width_of_clear_window_above_plasmon_eV": 0.0, "reflectance_percent": {"450 nm": 22, "550 nm": 11, "633 nm": 12, "650 nm": 18}, "permittivity_at_633_nm": {"ε1": 0.46, "ε2": 1.5}, "dip_in_reflectance": {"wavelength_nm": 600, "reflectance_percent": 7}, "interband_ε2": {"0.5 eV": 34, "0.75 eV": 7.8, "1 eV": 3.0, "1.25 eV": 1.8, "1.5 eV": 1.2, "2 eV": 1.3, "3 eV": 4.0, "5 eV": 5.3}, "colour_CIELAB": {"L*": 41, "a*": 4, "b*": -21, "C*": 22}, "sunlight_absorbed_by_an_opaque_piece_percent": 48, "daylight_through_a_10_nm_film_percent": 81, "width_of_hyperbolic_range_eV": 0.0, "absorption_of_a_small_sphere_in_water_um2_per_um3": {"400 to 700 nm": 16, "700 to 1350 nm": 31}, "mean_interband_ε2_from_800_to_2500_nm": 6.3}, "ground_state": {"method": "r²SCAN+rVV10", "program": "dft", "energy_above_hull_meV_per_atom": 8, "magnetic_order": "none"}, "notes_on_the_results": {"notes": ["The free electrons' plasma energy is 4.15 eV (4.4 at 6° from a, 4.3 along b and 3.7 nearly perpendicular to the ab plane). The plasmon is given for light polarised in the direction in which the crystal conducts best. With the transitions between bands, the lowest plasmon lies at 1.91 eV, where that polarisation's ε₁ rises through zero and ε₂, with the free electrons' part, is 1.6.", "Up to 8 eV, the mean ε₂ of the transitions between bands has local peaks of 4.4 at 2.8 eV and 8.3 at 5.7 eV. For light polarised in the direction in which the crystal conducts best, the ε₂ of the transitions between bands is already over 1 at 0.3 eV, the lowest energy that is looked at, so no onset is given. It is over 1 at the plasmon, so no clear window, in which it would stay under 1, opens there.", "Between 0.5 and 5 eV, a small sphere of it in water absorbs with its most prominent peak at 1.60 eV, where its cross-section for each volume is 113 μm² per μm³ and ε is −3.5 + 1.4i for the polarisation that absorbs most. The sphere's plasmon needs ε₁ near −3.5 and a small ε₂.", "From 7.00 eV to 7.21 eV, ε₁ is negative for one polarisation and positive for another. But to count as hyperbolic it has to be larger in size than ε₂ in both, and no such range is 0.05 eV wide. Within that stretch it comes nearest at 7.08 eV, where ε is −0.66 + 7.9i along b and 0.63 + 7.6i at 50° from c."]}, "run_times": {"this_property": ["r²SCAN+rVV10 single point with independent-particle optics (8 atoms, 250 k-points, 147 bands, k·p interpolation between the k-points): 42 s on 16 vCPUs (AMD EPYC)."]}}